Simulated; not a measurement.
{"formula": "MgMn3Te4", "space_group": "P-4m2", "property": "phonon spectrum", "method": {"name": "harmonic phonons by finite displacements in r²SCAN+rVV10", "program": "The DFT code for the forces and phonopy 4.13 for the dynamical matrices, with our own scripts for the force constants, their interpolation and the sums", "known_error": "In our tests of r²SCAN on magnetic insulators, mostly with a U, the highest optical frequency at Γ, without any longitudinal shift, was typically 1% from the measured one and at worst 35% (17 crystals), and the entropy, which lacks the spins' part, up to 22% too low (4). Those tests had phonopy's usual interpolation, and not this one, which hasn't been tested against measurement. It's least sure for the softest sound waves, which it can make too stiff or too soft, and so for the displacements, above all in layers, chains or molecules."}, "notes": ["The force constants are from frozen waves at 6 distinct wavevectors, on a superlattice that is at least 8 Å across. One further wave was calculated apart, and the interpolation doesn't use it.", "Its magnetic state has less symmetry than its space group, as has any distortion that comes with it, which can split modes, and where it makes two kinds of one named point, the softer is listed.", "The LO–TO splitting is from Born charges and ε∞ found by perturbation theory with PBEsol+U, on the crystal as relaxed in PBEsol+U, with a U of 3.9 eV on Mn, so the longitudinal modes and the highest frequency are less sure than the rest.", "The optical frequencies at Γ are without the shift of the longitudinal modes.", "On a superlattice under 10 Å across the displacements may be off by 5% or more, since it has few of the long waves on which they rest.", "The sums over the modes are given whether or not the crystal survives to each temperature, and leave out anharmonicity, thermal expansion and the spins' part.", "An instability between the calculated wavevectors could be missed, as could a weak one to a uniform strain.", "The Debye temperature is that of a Debye spectrum with the same mean frequency, and can lie far from the usual one, which rests on the sound waves.", "The values leave out spin–orbit coupling.", "The remaining notes are on the crystal's structure and ground state.", "Without a U, the gap in r²SCAN+rVV10 of a compound with moments on an open d shell can be several times too narrow.", "With spin–orbit coupling a gap in r²SCAN+rVV10 is usually too narrow, so it needn't be nearer the real one than the gap without.", "r²SCAN+rVV10 can choose the wrong magnetic order, or give one to a crystal that really has none."], "values": {"has_imaginary_modes": false, "highest_frequency_cm-1": 297, "optical_frequencies_at_gamma_cm-1": [38, 38, 41, 41, 49, 49, 82, 84, 125, 187, 187, 188, 188, 190, 190, 190, 196, 205, 239, 239, 283], "highest_longitudinal_frequency_at_gamma_cm-1": 294, "frequencies_at_zone_boundary_cm-1": {"Z": [23, 23, 24, 24, 43, 44, 46, 46, 48, 48, 112, 113, 187, 187, 188, 188, 189, 189, 196, 204, 212, 239, 239, 297], "X": [35, 35, 36, 36, 40, 41, 60, 60, 102, 104, 115, 117, 187, 187, 189, 189, 190, 190, 192, 194, 194, 240, 258, 260], "R": [36, 38, 38, 39, 46, 47, 49, 50, 108, 110, 110, 113, 187, 187, 189, 189, 189, 190, 192, 193, 193, 240, 258, 260], "M": [48, 48, 49, 49, 60, 62, 62, 63, 118, 121, 126, 127, 184, 184, 186, 186, 186, 187, 189, 190, 190, 244, 255, 255], "A": [52, 53, 53, 55, 56, 57, 57, 58, 120, 123, 124, 126, 185, 185, 186, 186, 186, 187, 188, 189, 189, 244, 254, 254]}, "dispersion_cm-1": {"(ζ, 0, 0)": {"ζ = 0": [0, 0, 0, 38, 38, 41, 41, 49, 49, 82, 84, 125, 187, 187, 188, 188, 190, 191, 196, 204, 205, 239, 254, 283], "ζ = 1/8*": [13, 20, 33, 38, 40, 41, 43, 49, 55, 88, 90, 123, 186, 187, 188, 189, 189, 191, 196, 200, 206, 239, 255, 278], "ζ = 1/4*": [24, 37, 38, 39, 40, 41, 48, 61, 65, 101, 103, 120, 185, 188, 188, 189, 189, 190, 194, 195, 203, 239, 257, 269], "ζ = 3/8*": [33, 36, 36, 37, 38, 45, 51, 65, 86, 111, 113, 115, 185, 188, 188, 189, 189, 189, 193, 194, 198, 240, 259, 261], "ζ = 1/2": [35, 35, 36, 36, 40, 41, 60, 60, 102, 104, 115, 117, 187, 187, 189, 189, 190, 190, 192, 194, 194, 240, 258, 260]}, "(ζ, ζ, 0)": {"ζ = 0": [0, 0, 0, 38, 38, 41, 41, 49, 49, 82, 84, 125, 187, 187, 188, 188, 190, 191, 196, 204, 205, 239, 254, 283], "ζ = 1/8": [23, 24, 37, 39, 44, 47, 49, 55, 57, 88, 90, 122, 187, 187, 188, 188, 189, 190, 193, 200, 204, 241, 254, 272], "ζ = 1/4*": [35, 36, 37, 40, 57, 60, 64, 67, 85, 103, 106, 120, 183, 184, 186, 188, 190, 191, 192, 193, 200, 245, 256, 259], "ζ = 3/8*": [43, 48, 48, 49, 54, 55, 68, 70, 113, 115, 117, 123, 183, 184, 184, 186, 188, 189, 190, 192, 193, 248, 252, 255], "ζ = 1/2": [48, 48, 49, 49, 60, 62, 62, 63, 118, 121, 126, 127, 184, 184, 186, 186, 186, 187, 189, 190, 190, 244, 255, 255]}, "(0, 0, ζ)": {"ζ = 0": [0, 0, 0, 38, 38, 41, 41, 49, 49, 82, 84, 125, 187, 187, 188, 188, 190, 190, 195, 205, 212, 239, 239, 294], "ζ = 1/8*": [6, 6, 11, 36, 36, 42, 42, 49, 49, 74, 92, 124, 187, 187, 188, 188, 190, 190, 195, 205, 212, 239, 239, 294], "ζ = 1/4*": [12, 12, 22, 33, 33, 44, 44, 49, 49, 64, 100, 122, 187, 187, 188, 188, 189, 189, 195, 205, 212, 239, 239, 295], "ζ = 3/8*": [18, 18, 28, 28, 33, 45, 45, 49, 49, 54, 107, 118, 187, 187, 188, 188, 189, 189, 196, 204, 212, 239, 239, 296], "ζ = 1/2": [23, 23, 24, 24, 43, 44, 46, 46, 48, 48, 112, 113, 187, 187, 188, 188, 189, 189, 196, 204, 212, 239, 239, 297]}}, "density_of_states": {"bin_width_cm-1": 20, "percent_of_modes": [1, 9, 19, 6, 3, 11, 1, 0, 0, 36, 2, 1, 10, 2, 0]}, "mean_frequency_cm-1": 136, "mean_frequency_by_element_cm-1": {"Mg": 230, "Mn": 155, "Te": 98}, "debye_temperature_of_the_mean_frequency_K": 261, "widest_gap_cm-1": 56, "branch_groups": [{"branches": 12, "range_cm-1": [0, 127], "kinetic_energy_percent": {"Te": 78, "Mn": 19}}, {"branches": 9, "range_cm-1": [183, 212], "kinetic_energy_percent": {"Mn": 73, "Te": 26}}, {"branches": 3, "range_cm-1": [239, 297], "kinetic_energy_percent": {"Mg": 87, "Te": 11}}], "zero_point_energy_meV_per_atom": 25.3, "vibrational_free_energy_meV_per_atom": {"50 K": 24, "100 K": 17, "200 K": -10, "298 K": -47, "600 K": -206, "1000 K": -476}, "vibrational_entropy_J_per_K_mol_atoms": {"50 K": 8.1, "100 K": 17.8, "200 K": 32.1, "298 K": 41.3, "600 K": 58.4, "1000 K": 71.0}, "isochoric_heat_capacity_J_per_K_mol_atoms": {"50 K": 10.5, "100 K": 17.8, "200 K": 22.6, "298 K": 23.8, "600 K": 24.7, "1000 K": 24.8}, "isochoric_specific_heat_at_298_K_J_per_g_K": 0.272, "mean_on_site_force_constant_N_per_m": {"Mg": 82, "Mn": 90, "Te": 101}, "rms_displacement_along_one_axis_at_298_K_Å": {"Mg": 0.153, "Mn": 0.15, "Te": 0.141}, "rms_displacement_along_one_axis_at_0_K_Å": {"Mg": 0.064, "Mn": 0.054, "Te": 0.045}, "rms_displacement_by_axis_at_298_K_Å": {"Mg": {"c": 0.159, "perpendicular to c": 0.149}, "Mn": {"c": 0.154, "perpendicular to c": 0.149}, "Te": {"c": 0.148, "perpendicular to c": 0.138}}}, "structure": {"cell": {"a": 4.462, "c": 12.656}, "sites": [["Mg", "1a", 0, 0, 0], ["Mn", "1d", 0, 0, 0.5], ["Mn", "2f", 0.5, 0.5, 0.2537], ["Te", "2g", 0, 0.5, 0.1307], ["Te", "2g", 0, 0.5, 0.6231]], "relaxed_in": "r²SCAN+rVV10", "starting_structure": "a calculated one from the Alexandria database"}, "ground_state": {"method": "r²SCAN+rVV10", "program": "dft", "energy_above_hull_meV_per_atom": 25, "magnetic_order": "antiferromagnetic"}, "notes_on_the_results": {"notes": ["For the interpolation, each force constant, apart from the dipoles' part, which is summed by Ewald's method, is shared among its pair's periodic images, with weights that fall as the seventh power of their distance, and the shares are then adjusted to meet Born and Huang's conditions of rotational invariance and zero stress. That leaves the modes at the superlattice's own wavevectors as they were calculated.", "Calculated apart, the lowest mode is 23 cm⁻¹ at q = (1/8, 1/8, 0), where the interpolation gives 21. Wavevectors q are in the reciprocal axes of the conventional cell.", "The zone's boundary is listed only where a wave doubles the cell. The softest mode there has 70% of its kinetic energy on Te and 29% on Mn, and moves the atoms mostly perpendicular to c. Mn moves furthest.", "The forces are those of its calculated antiferromagnetic order at 0 K.", "The dispersion's lines are in the reciprocal axes of the conventional cell, and run from Γ up to the wave that doubles the primitive cell. A point with * is interpolated, which is least sure for the lowest branches, and can make a real mode imaginary, or an imaginary one real. At ζ = 0 the longitudinal modes have their shift for that direction. On a superlattice under 10 Å across, a low mode with * can be off by half or more, as one was in our test of HfVGe. The moments make some equivalent directions unlike. Each line is only one of those, and its indices don't say which."]}, "run_times": {"this_property": ["r²SCAN+rVV10 single point, 75 runs (spin-polarised): from 18 s (16 atoms, 64 k-points) to 3.4 min (64 atoms, 12 k-points) on 16 vCPUs, summing to 77 min.", "PBEsol+U single point, 2 runs (16 atoms, spin-polarised): 17 s (18 k-points) and 20 s (64 k-points) on 4 vCPUs (AMD EPYC).", "PBEsol+U relaxation (16 atoms, 18 k-points, spin-polarised, 5 steps): 26 s on 4 vCPUs (AMD EPYC).", "PBEsol+U single point with band energies (16 atoms, 64 k-points, bands at 34 k-points, spin-polarised): 29 s on 16 vCPUs (AMD EPYC).", "PBEsol+U single point with band energies (16 atoms, 64 k-points, bands at 3 k-points, spin-polarised): 26 s on 4 vCPUs (AMD EPYC).", "PBEsol+U DFPT permittivity and Born charges with their ground state (16 atoms, 36 k-points, further k-points of its own for the field's response, spin-polarised): 75 s on 16 vCPUs (AMD EPYC).", "phonopy, phonon spectrum and thermal properties from given force constants (8 atoms): 2 s on 4 vCPUs (AMD EPYC).", "phonopy, phonon spectrum and thermal properties from given force constants (8 atoms): 5 s on 1 vCPU (Intel Xeon).", "phonopy, phonon density of states from given force constants (8 atoms): 1 s on 1 vCPU (Intel Xeon).", "phonopy, phonon dispersion from given force constants (8 atoms): 1 s on 1 vCPU (Intel Xeon).", "Together these used 21 vCPU-hours."]}}